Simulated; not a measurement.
{"formula": "Bi3AlSb2O11", "space_group": "Pc", "property": "Bader charges", "method": {"name": "r²SCAN, with Bader's analysis of the density", "program": "our DFT code", "known_error": "In our tests on over 100 crystals, our DFT code's and VASP's mean charges of an element differed by 0.01 e in the median, and by about 0.3 e at most, in perchlorates, where our DFT code's match a calculation with all the electrons."}, "notes": ["Sites are numbered by element in the order of the structure's list, and are given only where an element's atoms differ by 0.05 e or more.", "A Bader charge is not an oxidation state: in a salt it's usually smaller, and in an alloy it also counts how the atoms share the space.", "Our own script averages the atoms' charges, and gives any maximum of the density on a bond between two like atoms of a non-metal or metalloid to those atoms.", "The values leave out spin–orbit coupling.", "The remaining notes are on the crystal's structure and ground state.", "With spin–orbit coupling a gap in r²SCAN is usually too narrow, so it needn't be nearer the real one than the gap without."], "caution": "The crystal's structure or ground state is in some doubt; see the notes after the results.", "values": {"mean_charges_e": {"Bi": 2.0, "Al": 2.59, "Sb": 3.07, "O": -1.34}, "charges_of_unlike_sites_e": {"Bi1": 2.03, "Bi2": 2.01, "Bi3": 1.99, "Bi4": 2.03, "Bi5": 1.99, "Bi6": 1.98, "O1": -1.42, "O2": -1.23, "O3": -1.4, "O4": -1.41, "O5": -1.39, "O6": -1.37, "O7": -1.3, "O8": -1.4, "O9": -1.5, "O10": -1.29, "O11": -1.41, "O12": -1.29, "O13": -1.3, "O14": -1.3, "O15": -1.31, "O16": -1.31, "O17": -1.23, "O18": -1.36, "O19": -1.23, "O20": -1.23, "O21": -1.4, "O22": -1.4}, "mean_basin_volumes_Å3": {"Bi": 17.6, "Al": 3.3, "Sb": 8.9, "O": 12.6}}, "structure": {"cell": {"a": 9.433, "b": 9.49, "c": 13.389, "beta": 134.95}, "sites": [["Bi", "2a", 0, -0.0121, 0], ["Bi", "2a", 0.029, 0.3617, 0.1106], ["Bi", "2a", 0.2232, 0.0876, 0.3558], ["Bi", "2a", 0.4763, 0.486, 0.9782], ["Bi", "2a", 0.6971, 0.1396, 0.1065], ["Bi", "2a", 0.9997, 0.397, 0.3561], ["Al", "2a", 0.1549, 0.2556, 0.7386], ["Al", "2a", 0.3287, 0.2491, 0.07], ["Sb", "2a", 0.4868, 0.409, 0.7302], ["Sb", "2a", 0.4869, 0.0914, 0.7299], ["Sb", "2a", 0.6446, 0.2518, 0.3855], ["Sb", "2a", 0.8476, 0.2464, 0.7378], ["O", "2a", 0.0489, 0.2463, 0.9474], ["O", "2a", 0.2008, 0.348, 0.3356], ["O", "2a", 0.2722, 0.0981, 0.7267], ["O", "2a", 0.2848, 0.4082, 0.7385], ["O", "2a", 0.3237, 0.0414, 0.0714], ["O", "2a", 0.3369, 0.4588, 0.0711], ["O", "2a", 0.3506, 0.2505, 0.5922], ["O", "2a", 0.3475, 0.2574, 0.2227], ["O", "2a", 0.3626, 0.2587, 0.9457], ["O", "2a", 0.6277, 0.2493, 0.5246], ["O", "2a", 0.6171, 0.244, 0.2223], ["O", "2a", 0.6298, 0.2495, 0.8686], ["O", "2a", 0.6492, 0.0394, 0.3903], ["O", "2a", 0.6544, 0.4616, 0.3918], ["O", "2a", 0.6992, 0.407, 0.7284], ["O", "2a", 0.704, 0.0875, 0.7334], ["O", "2a", 0.7866, 0.3557, 0.1289], ["O", "2a", 0.9395, 0.2414, 0.5275], ["O", "2a", 0.9887, 0.1412, 0.1309], ["O", "2a", 0.984, 0.1525, 0.3352], ["O", "2a", 1.0029, 0.3877, 0.7416], ["O", "2a", 1.0153, 0.1124, 0.7441]], "relaxed_in": "r²SCAN", "starting_structure": "a calculated one from the Materials Project"}, "ground_state": {"method": "r²SCAN", "program": "our DFT code", "energy_above_hull_meV_per_atom": 5, "magnetic_order": "none"}, "notes_on_the_results": {"notes": ["The remaining notes are on the crystal's structure and ground state.", "The ground state's band edges weren't searched for again with spin–orbit coupling, so its gap with that may be too wide.", "Without spin–orbit coupling, a wide gap in r²SCAN of an oxide of Bi is typically within about 10% of the measured edge of absorption."]}, "run_times": {"this_property": ["Our DFT code, r²SCAN single point with Bader charges (68 atoms, 54 k-points): 2.3 min on 16 vCPUs (Intel Xeon)."]}}